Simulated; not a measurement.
{"formula": "FeGaO3", "space_group": "Pna2_1", "property": "surface energy and band edges", "of": {"face": "(1 0 0)", "termination": "3 O, with Fe2Ga2O3 at 0.79 Å beneath it as cut"}, "method": {"name": "r²SCAN+U (U = 2.5 eV on Fe) on a slab, with HSE06 for the band edges that are marked so", "program": "dft", "known_error": "Magnets with a gap are untested, and on ten faces of other crystals ionisation energies were on average 0.8 eV too low in r²SCAN and 0.4 eV off in HSE06, and up to 1.7 and 1.1 too low. No slab in those tests had a U."}, "notes": ["The cut parts groups that share a corner in the crystal, and leaves the bridging O on only one of them. Such a face may bond again in a way that wasn't found, and lie much lower.", "The slab was started in the crystal's magnetic order, and no other was tried at the face.", "The band edges are the crystal's own, and leave out the face's states in the gap.", "The moments are sizes, for each element's outermost atoms, however deep those lie. Each is within a sphere whose radius is about 0.4 of its atom's shortest bond, so a change in that bond at the face changes the value by that alone.", "The cut parts a slightly buckled plane of atoms, and a face that ends in the whole plane can have very different values.", "The cut breaks 12.2 Ga–O (1.82 to 2.03 Å) and 7.3 Fe–O (1.93 to 2.35 Å) bonds per nm², for the two new faces together.", "With a U, the d or f electrons at a face may have several states, and no other was sought.", "The slab is bare and stoichiometric. A learned potential (PET-OMat) chose its cut and starting positions, from which r²SCAN+U relaxed it, with its middle held. A reconstruction may have been missed.", "The remaining notes are on the crystal's structure and ground state.", "In our tests on oxides, the gap in r²SCAN with a U missed measured ones by 0.5 eV on average, and was about as often too wide as too narrow.", "r²SCAN+U can choose the wrong magnetic order, or give one to a crystal that really has none."], "caution": "Some of these results are doubtful; see the notes after them.", "structure": {"cell": {"a": 5.088, "b": 8.731, "c": 9.418}, "sites": [["Fe", "4a", 0.1717, 0.0318, 0], ["Fe", "4a", 0.1859, 0.3476, 0.2134], ["Ga", "4a", 0.1733, 0.3472, 0.7957], ["Ga", "4a", 0.1835, 0.6612, 0.9887], ["O", "4a", 0.0124, 0.1693, 0.8563], ["O", "4a", 0.0143, 0.4885, 0.3647], ["O", "4a", 0.0184, 0.8219, 0.872], ["O", "4a", 0.1544, 0.3376, 0.5986], ["O", "4a", 0.159, 0.6685, 0.6239], ["O", "4a", 0.1591, 0.0004, 0.5948]], "relaxed_in": "r²SCAN+U (U = 2.5 eV on Fe)", "starting_structure": "a calculated one from the Materials Project", "slab": {"atoms": 160, "thickness_A": 20.4, "surface_cell": {"a": 8.73, "b": 9.42, "gamma": 90.0}}}, "values": {"surface_energy_J_per_m2": 1.73, "ionisation_energy_eV": 7.22, "electron_affinity_eV": 4.61, "ionisation_energy_hse06_eV": 7.93, "electron_affinity_hse06_eV": 4.29, "gap_at_face_eV": 2.28, "filled_surface_states_above_valence_top_eV": 0.33, "tensile_surface_stress_averaged_over_directions_N_per_m": 1.9, "outer_atoms_move_out_from_slab_middle_A": {"O": {"least": -0.23, "greatest": 0.19}}, "moment_within_spheres_of_topmost_atoms_μB": {"Fe": 3.7}, "their_moment_within_spheres_in_the_crystal_μB": {"Fe": 3.87}}, "ground_state": {"method": "r²SCAN+U", "program": "dft", "energy_above_hull_meV_per_atom": 10, "magnetic_order": "ferrimagnetic"}, "notes_on_the_results": {"notes": ["Those differ slightly, which adds to the error of any difference between the runs, and can by itself fail a check.", "Relaxing forms new Ga–O bonds of 1.95 Å in place of severed ones.", "Another cut of this face gives 1.78 J/m².", "The remaining notes are on the crystal's structure and ground state.", "Its opposed Fe moments are equal, as in an antiferromagnet, and it counts as ferrimagnetic only because no symmetry relates their sites."]}, "run_times": {"this_property": ["The learned potential PET-OMat, first guess at the structure, which DFT may not use (40 atoms): 10 s on 4 vCPUs (Intel Xeon).", "The learned potential PET-OMat, screening and relaxations of candidate slabs, 8 runs: from 8 s (at most 96 atoms) to 9.1 min (at most 200 atoms, 9 faces) on 16 vCPUs (AMD EPYC), summing to 22 min.", "r²SCAN+U single point, 2 runs (120 atoms, spin-polarised, cell with vacuum): 15 min (8 k-points) and 98 min (55 k-points) on 32 vCPUs.", "r²SCAN+U single point, 26 runs (spin-polarised): from 18 s (40 atoms, 36 k-points) to 24 min (240 atoms, 9 k-points, cell with vacuum) on 16 vCPUs, summing to 2.2 h.", "r²SCAN+U single point, 2 runs (240 atoms, 24 k-points, spin-polarised, cell with vacuum): 43 min to 1.7 h each on 32 vCPUs (Intel Xeon).", "r²SCAN+U relaxation in a fixed cell, 8 runs (spin-polarised, cell with vacuum): from 72 s (80 atoms, 8 k-points, 6 steps) to 11 min (160 atoms, 9 k-points, 7 steps) on 16 vCPUs (AMD EPYC), summing to 42 min.", "r²SCAN+U single point with band energies, 3 runs (spin-polarised, cell with vacuum): from 5.6 min (120 atoms, 12 k-points, bands at 18 k-points) to 11 min (160 atoms, 12 k-points, bands at 14 k-points) on 16 vCPUs (AMD EPYC), summing to 25 min.", "r²SCAN+U single point with band energies (40 atoms, 16 k-points, bands at 1 k-point, spin-polarised): 31 s on 4 vCPUs (AMD EPYC).", "r²SCAN+U single point with band energies (240 atoms, 9 k-points, bands at 14 k-points, spin-polarised, cell with vacuum): 22 min on 32 vCPUs (Intel Xeon).", "HSE06 single point with band energies (40 atoms, 16 k-points, bands at 1 k-point, spin-polarised): 3.1 min on 16 vCPUs (AMD EPYC).", "HSE06 single point, 3 runs (spin-polarised, cell with vacuum): from 5.3 min (80 atoms, 6 k-points) to 12 min (120 atoms, 4 k-points) on 16 vCPUs (AMD EPYC), summing to 29 min.", "HSE06 single point, out of memory (160 atoms, 4 k-points, spin-polarised, cell with vacuum): 97 s on 16 vCPUs (AMD EPYC).", "Together these used 218 vCPU-hours.", "These runs were for 7 cuts of its faces together."]}}